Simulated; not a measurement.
{"formula": "Sm5Ga3", "space_group": "I4/mcm", "property": "orbital make-up of the electronic states", "method": {"name": "r²SCAN, with Löwdin's projections of the states", "program": "our DFT code", "known_error": "In our tests on 61 crystals, our DFT code and VASP agreed within 0.05 eV on a centre and 1 point on a share nine times in ten, but another choice of orbitals often changes a share by 10 to 60% of itself, and typically moves a centre by 0.1 eV, or by 0.3 for an early metal's d and 0.7 for a metal's p."}, "notes": ["Our DFT code projects the states on free atoms' orbitals, made orthogonal by Löwdin's method, and our own script averages over energy, so counts and shares are approximate.", "A shell's centre is the mean energy of the middle 80% of its filled states, over all its element's atoms, and its marks are the means around their 10% and 90% points. Its count includes its share of the bonds, so a formally empty shell has one too.", "Energies are from the Fermi level, and states are counted down to −17 eV. A shell may have gaps between its marks, so its centre is a mean and needn't be a level. Weight in a distant band can pull a mark far out, and the centre too.", "Densities of states are of both spins, and are converged to about 5%, except beside narrow peaks and in dips. Those at the Fermi level are averaged over about 0.1 eV, so beside a steep edge they take in its tail.", "The rest of the states lies in shells that aren't named, such as most elements' outer s, or in no orbital, as between the atoms. Most metals' empty p shells aren't projected on, so their neighbours' counts and shares take in part of that weight.", "The d shell of Sm is wide enough to take in part of the neighbours' states, so its weight in the filled states and at the Fermi level can be too high.", "The remaining notes are on the crystal's structure and ground state.", "Sm is calculated as trivalent, with its 4f electrons held in the core, so their moment and levels are left out. Its PAW file is pslibrary's, regenerated with an added f projector that was set by agreement with VASP."], "caution": "The crystal's structure or ground state is in some doubt; see the notes after the results.", "values": {"filled_shells": {"Sm 5d": {"electrons_per_atom": 2.0, "centre_eV": -1.46, "lower_mark_eV": -4.8, "upper_mark_eV": -0.3}, "Ga 4s": {"electrons_per_atom": 1.2, "centre_eV": -6.1, "lower_mark_eV": -7.4, "upper_mark_eV": -4.1}, "Ga 4p": {"electrons_per_atom": 2.4, "centre_eV": -1.52, "lower_mark_eV": -3.5, "upper_mark_eV": -0.5}}, "states_at_the_fermi_level_per_eV_per_atom": 0.84, "mean_states_per_eV_per_atom_in_ranges_from_the_fermi_level": {"−1.5 to 0 eV": 0.94, "−0.3 to 0 eV": 0.58, "0 to 0.3 eV": 1.3, "0 to 1.5 eV": 0.97}, "shares_at_the_fermi_level_percent": {"Sm 5d": 76, "Ga 4p": 17, "Ga 4s": 1, "the rest": 6}, "states_at_the_fermi_level_per_eV_per_atom_of_its_element": {"Sm 5d": 1.02, "Ga 4s": 0.025, "Ga 4p": 0.37}}, "structure": {"cell": {"a": 7.767, "c": 14.418}, "sites": [["Sm", "4c", 0, 0, 0], ["Sm", "16l", 0.1732, 0.6732, 0.1479], ["Ga", "4a", 0, 0, 0.25], ["Ga", "8h", 0.3821, 0.8821, 0]], "relaxed_in": "r²SCAN", "starting_structure": "a calculated one from the Materials Project"}, "ground_state": {"method": "r²SCAN", "program": "our DFT code", "energy_above_hull_meV_per_atom": 12, "magnetic_order_without_4f_moments": "ferromagnetic", "kind_of_order_is_decided_in_this_method": false}, "notes_on_the_results": {"notes": ["Within 1.5 eV of the Fermi level the density of states, per eV and atom and averaged over about 0.1 eV, is highest (1.55) at −0.85 eV. It stays above half of that from −1.43 to −0.43 eV. Within 1.5 eV of the Fermi level it is lowest (0.28) at the upper end of that range.", "The remaining notes are on the crystal's structure and ground state.", "Another structure of this formula, a measured one (COD 2015028) in space group P4/ncc, lies 10 meV per atom below the crystal.", "The magnetic order is undecided, since the lowest states are too close to rank with confidence. DFT often gives a metal weak moments, outside its 4f shells, that the real one lacks, so this one's may not be real. In the real crystal, ordered 4f spins can induce such weak moments, and set their order."]}, "run_times": {"this_property": ["Our DFT code, r²SCAN single point with density of states, 3 runs (16 atoms, 10×10×10 k-mesh for the density of states, spin-polarised): from 2.0 min (5×5×5 k-mesh) to 3.9 min (8×8×8 k-mesh) on 16 vCPUs (AMD EPYC), summing to 8.9 min."]}}